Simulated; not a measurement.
{"formula": "KCd2Zn2As2P", "space_group": "R-3m", "property": "relaxed structure and formation energy", "method": {"name": "r²SCAN", "program": "dft", "known_error": "On compounds other than oxides and halides in our tests, it missed measured formation enthalpies by 0.06 eV per atom and volumes by 1.6% on average. Its competing phases and elements may have used any of our builds. Put on one zero, their energies agreed within 0.13 meV per atom in nine of ten, but about one magnetic run in fifty ended in another state."}, "notes": ["A learned potential took the relaxation's first steps, and DFT finished it. No distortion of lower symmetry was looked for, except any that an order of spins or orbitals brings, so the crystal may be unstable against one.", "The hull is built from a list of measured and predicted phases of these elements, in the same method. Most of those were relaxed by a learned potential and then loosely by DFT, which in a few left the potential's cell as it was.", "Our list of phases has no other structure of this formula, so none was compared."], "caution": "Some of these results are doubtful; see the notes after them.", "structure": {"cell": {"a": 4.198, "c": 37.362}, "sites": [["K", "3a", 0, 0, 0], ["Cd", "6c", 0, 0, 0.1983], ["Zn", "6c", 0, 0, 0.4061], ["As", "6c", 0, 0, 0.2697], ["P", "3b", 0, 0, 0.5]], "relaxed_in": "r²SCAN", "before_relaxation": {"source": "a calculated one from the Open Quantum Materials Database", "space_group": "R-3m", "cell": {"a": 4.242, "c": 37.246}, "sites": [["K", "3a", 0, 0, 0], ["Cd", "6c", 0, 0, 0.198], ["Zn", "6c", 0, 0, 0.4077], ["As", "6c", 0, 0, 0.2699], ["P", "3b", 0, 0, 0.5]]}}, "values": {"formation_energy_eV_per_atom": -0.361, "energy_above_hull_meV_per_atom": 25, "cohesive_energy_eV_per_atom": 2.24, "band_gap_eV": 0.65, "gap_is_direct": true, "least_direct_gap_eV": 0.65, "density_g_per_cm3": 5.03, "volume_Å3_per_atom": 23.76, "magnetic_order": "none", "dimensions_of_bonding": 3, "is_polar": false, "nearest_neighbours_Å": {"Zn–As": 2.45, "Cd–As": 2.67, "Cd–P": 2.7, "K–As": 3.4}, "neighbours": {"K": "6 As at 3.40 Å [KAs₆ octahedron, angles 76 to 104°]", "Cd": "1 As at 2.67 Å, 3 P at 2.70 Å, 3 Zn at 3.36 Å and 3 Cd at 3.38 Å [CdAsP₃ tetrahedron, angles 102 to 116°]", "Zn": "3 As at 2.45 Å and 3 Cd at 3.36 Å", "As": "3 Zn at 2.45 Å, 1 Cd at 2.67 Å and 3 K at 3.40 Å", "P": "6 Cd at 2.70 Å"}, "shortest_distances_of_other_pairs_Å": {"K–Zn": 3.64}, "lowest_mixture_of_other_formulas": [{"formula": "KCd4As3", "space_group": "R-3m", "share_of_atoms": 0.5, "formation_energy_eV_per_atom": -0.355, "structure_is_from": "the Materials Project"}, {"formula": "KZn4AsP2", "space_group": "Cmcm", "share_of_atoms": 0.5, "formation_energy_eV_per_atom": -0.417, "structure_is_from": "our own calculations"}], "energy_above_that_mixture_meV_per_atom": 25}, "notes_on_the_results": {"notes": ["With a gap as narrow as this crystal's, r²SCAN can put the wrong valley lowest, as it does in Ge.", "Through its 1 As and 3 P, Cd shares edges with 3 Cd, and corners with 9 Cd (Cd–P–Cd 102 to 180°) and 3 Zn. Through its 3 As, Zn shares corners with 3 Cd and 6 Zn (Zn–As–Zn 118°). That count leaves out K.", "The formation energy is relative to bcc K, hcp Cd, hcp Zn, black As (not its usual form) and black P (measured enthalpies usually start from red P or else from white P, which lies higher).", "No moments survive from a start with parallel spins.", "The band gap is direct, at Γ.", "At its size, the gap in r²SCAN is typically 20 to 40% too narrow, by our tests, and can be under half the real one."]}, "run_times": {"relaxation_and_ground_state": ["The learned potential PET-MAD, first guess at the structure, which DFT may not use (8 atoms): 11 s on 4 vCPUs (AMD EPYC).", "r²SCAN single point, 3 runs (8 atoms): from 11 s (64 k-points, spin-polarised) to 14 s (196 k-points) on 4 vCPUs (Intel Xeon), summing to 39 s.", "r²SCAN relaxation (8 atoms, 98 k-points, 5 steps): 20 s on 4 vCPUs (Intel Xeon).", "r²SCAN single point with band energies, 2 runs (8 atoms, 128 k-points): 8 s (bands at 3 k-points) and 20 s (bands at 88 k-points) on 4 vCPUs (Intel Xeon).", "Together these used 6.5 vCPU-minutes."]}}